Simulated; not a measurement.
{"formula": "Hf6NiGe2", "space_group": "P-62m", "property": "Bader charges", "method": {"name": "r²SCAN, with Bader's analysis of the density", "program": "our DFT code", "known_error": "In our tests on over 100 crystals, our DFT code's and VASP's mean charges of an element differed by 0.01 e in the median, and by about 0.3 e at most, in perchlorates, where our DFT code's match a calculation with all the electrons."}, "notes": ["A Bader charge is not an oxidation state: in a salt it's usually smaller, and in an alloy it also counts how the atoms share the space.", "Our own script averages the atoms' charges, and gives any maximum of the density on a bond between two like atoms of a non-metal or metalloid to those atoms.", "Electrons between the atoms, as in an electride, count as an atom's unless the density has a maximum there.", "The values leave out spin–orbit coupling."], "structure": {"cell": {"a": 7.476, "c": 3.521}, "sites": [["Hf", "3f", 0.4064, 0, 0], ["Hf", "3g", 0.7504, 0, 0.5], ["Ni", "1a", 0, 0, 0], ["Ge", "2d", "1/3", "2/3", 0.5]], "relaxed_in": "r²SCAN", "starting_structure": "a calculated one from the Alexandria database"}, "values": {"mean_charges_e": {"Hf": 0.98, "Ni": -2.11, "Ge": -1.88}, "mean_basin_volumes_Å3": {"Hf": 17.1, "Ni": 19.8, "Ge": 24.1}}, "ground_state": {"method": "r²SCAN", "program": "our DFT code", "energy_above_hull_meV_per_atom": 31, "magnetic_order": "none"}, "run_times": {"this_property": ["Our DFT code, r²SCAN single point with Bader charges (9 atoms, 686 k-points): 64 s on 4 vCPUs (AMD EPYC)."]}}